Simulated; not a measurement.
{"formula": "AuSn2", "space_group": "Pbca", "property": "surface energy and work function", "of": {"face": "(0 0 1)", "termination": "Sn, with Au at 0.66 Å beneath it as cut"}, "method": {"name": "r²SCAN on a slab", "program": "dft", "known_error": "In our r²SCAN tests, work functions were 0.2 eV too low on average and up to 0.7 (37 faces of 16 crystals), and five elements' mean surface energies within 21% of measurement; compounds' are untested."}, "notes": ["The surface stress is rough: in our test on one face of a metal, it went from 0.8 to 1.9 N/m with the mesh and the thickness.", "The cut breaks 8.1 Au–Sn (2.85 Å) and 8.1 Sn–Sn (3.28 Å) bonds per nm², for the two new faces together.", "The slab is bare and stoichiometric. A learned potential (PET-OMat) chose its cut and starting positions, from which r²SCAN relaxed it, with its middle held. A reconstruction may have been missed, and no other thickness was tried.", "The values leave out spin–orbit coupling.", "The remaining notes are on the crystal's structure and ground state.", "r²SCAN puts grey tin, the reference for Sn, about 0.1 eV per atom too far below white tin, the metal (against the real difference in Mehl et al., arXiv:2010.07168). So a metal's formation energy can be about 0.1 eV too high for each Sn atom, as our fit to measured intermetallics also finds, with a wide scatter. That changes its energy above the hull only where elemental Sn is a competing phase."], "values": {"surface_energy_J_per_m2": 0.58, "work_function_eV": 4.35, "tensile_surface_stress_averaged_over_directions_N_per_m": 0.3, "outer_atoms_move_out_from_slab_middle_A": {"Sn": -0.28}}, "structure": {"cell": {"a": 6.95, "b": 7.069, "c": 12.042}, "sites": [["Au", "8c", 0.0105, 0.1179, 0.1188], ["Sn", "8c", 0.1283, 0.0179, 0.6732], ["Sn", "8c", 0.1452, 0.259, 0.412]], "relaxed_in": "r²SCAN", "starting_structure": "a measured one from the Crystallography Open Database", "slab": {"atoms": 24, "thickness_A": 12.0, "surface_cell": {"a": 6.95, "b": 7.07, "gamma": 90.0}}}, "ground_state": {"method": "r²SCAN", "program": "dft", "energy_above_hull_meV_per_atom": 8, "magnetic_order": "none"}, "notes_on_the_results": {"notes": ["Another cut of this face gives 0.5 J/m²."]}, "run_times": {"this_property": ["The learned potential PET-OMat, first guess at the structure, which DFT may not use (24 atoms): 9 s on 4 vCPUs (AMD EPYC).", "The learned potential PET-OMat, screening and relaxations of candidate slabs, 3 runs (at most 112 atoms): from 2.6 min (1 face) to 10 min (12 faces) on 16 vCPUs (AMD EPYC), summing to 16 min.", "r²SCAN relaxation in a fixed cell, 6 runs (cell with vacuum): from 51 s (24 atoms, 36 k-points, 7 steps) to 3.1 min (48 atoms, 18 k-points, 7 steps) on 16 vCPUs (AMD EPYC), summing to 12 min.", "r²SCAN single point, 9 runs: from 39 s (24 atoms, 64 k-points, cell with vacuum) to 2.7 min (48 atoms, 40 k-points, cell with vacuum) on 16 vCPUs (AMD EPYC), summing to 12 min.", "Together these used 11 vCPU-hours.", "These runs were for 6 cuts of its faces together."]}}